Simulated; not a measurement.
{"formula": "La5Pd5Cu2", "space_group": "C2/m", "property": "Bader charges", "method": {"name": "r²SCAN, with Bader's analysis of the density", "program": "our DFT code", "known_error": "In our tests on over 100 crystals, our DFT code's and VASP's mean charges of an element differed by 0.01 e in the median, and by about 0.3 e at most, in perchlorates, where our DFT code's match a calculation with all the electrons."}, "notes": ["Sites are numbered by element in the order of the structure's list, and are given only where an element's atoms differ by 0.05 e or more.", "A Bader charge is not an oxidation state: in a salt it's usually smaller, and in an alloy it also counts how the atoms share the space.", "Our own script averages the atoms' charges, and gives any maximum of the density on a bond between two like atoms of a non-metal or metalloid to those atoms.", "Electrons between the atoms, as in an electride, count as an atom's unless the density has a maximum there."], "values": {"mean_charges_e": {"La": 1.43, "Pd": -1.22, "Cu": -0.51}, "charges_of_unlike_sites_e": {"La1": 1.5, "La2": 1.45, "La3": 1.38, "Pd1": -1.08, "Pd2": -1.12, "Pd3": -1.4}, "mean_basin_volumes_Å3": {"La": 22.8, "Pd": 26.4, "Cu": 17.9}}, "structure": {"cell": {"a": 15.457, "b": 4.104, "c": 11.417, "beta": 128.82}, "sites": [["La", "2a", 0, 0, 0], ["La", "4i", 0.1019, 0, 0.4181], ["La", "4i", 0.1986, 0, 0.8231], ["Pd", "2d", 0, 0.5, 0.5], ["Pd", "4i", 0.2648, 0, 0.3314], ["Pd", "4i", 0.4308, 0, 0.1413], ["Cu", "4i", 0.3588, 0, 0.7417]], "relaxed_in": "r²SCAN", "starting_structure": "a calculated one from the Alexandria database"}, "ground_state": {"method": "r²SCAN", "program": "our DFT code", "energy_above_hull_meV_per_atom": 41, "magnetic_order": "none"}, "run_times": {"this_property": ["Our DFT code, r²SCAN single point with Bader charges (12 atoms, 375 k-points): 31 s on 16 vCPUs (AMD EPYC)."]}}